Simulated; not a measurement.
{"material": "amorphous Ga₀.₆Hf₀.₄O₁.₀₃N₀.₄₄ on SiGe₃", "family": "amorphous insulators on silicon, germanium and other cubic channels", "design": {"channel": "SiGe3", "host": "Ga", "guest": "Hf", "share": 0.4, "nitrogen": 0.3}, "what": "one periodic stack of amorphous Ga₀.₆Hf₀.₄O₁.₀₃N₀.₄₄ and SiGe₃(001), with two interfaces", "formula": "Ga33Hf22Ge64N29O66Si24", "method": "A stack is periodic, with two abrupt interfaces on SiGe₃(001), and has no native oxide, interlayer, hydrogen or fixed charge. The insulator has just enough extra anions to take the electrons of the faces' cut bonds. The channel is an unstrained, ordered cell of eight atoms, and not a random alloy. The insulator was melted and quenched between the faces by the learned potential PET-MAD, with every mass set to 25 u, under restraints that keep the channel whole, its back bonds free of anions, the anions apart and the film unpolarised. Then r²SCAN relaxed it for up to about eight steps at one k-point, with the channel's inner planes held, and lined up the two sides by the potentials at their atoms. The insulator's edges are medians over 6 cells of the glass alone, which PET-MAD quenched and r²SCAN relaxed. They are from PBE0 with 1/ε∞ of exact exchange, in one snapshot of PET-MAD's zero-point and 300 K vibrations. The channel's edges are HSE06's at r²SCAN's lattice, with the valence edge raised as spin–orbit coupling raises r²SCAN's. The code is our DFT code, but for the channel's lattice and spin–orbit shift and the glass's ε∞, which are VASP's.", "check_against_measurements": {"summary": "This method failed its check, against internal photoemission from one group on 12 channels and photoemission from seven groups on silicon. Between channels, a change in the insulator's conduction edge over the channel's valence edge was 0.68 eV off (root mean square), where 0.5 was allowed and predicting no change gives 0.70. A change of insulator was 0.69 eV off for electrons, against 0.64, and 0.87 for holes, against 0.92. Without silica, both were about twice as far off as predicting no change. Against internal photoemission, the conduction edges of insulators other than silica lay 0.5 eV too low on silicon, on average, and 0.5 eV too high on germanium. Barriers for holes were 0.7 eV too high on average, and Al₂O₃'s and HfO₂'s on silicon 0.9 to 2.3 eV too high. Nine of the alloy channels weren't compared, SiGe among them. The channel's gap, which the barrier for electrons subtracts, is unchecked, as are the density, the permittivity and the bonds.", "properties": {}}, "caveats": ["The potential feels no long-range field, and it sets where the ions near the interface end up, and so the interface's dipole. Melting eight pairs again in r²SCAN moved their mean barriers by up to 0.7 eV, and the standard errors leave that out.", "A stack has a gap if r²SCAN gives it over 0.3 eV at its one k-point. The others are averaged in, and the mean is unsound if they are the majority.", "By our own rule, a cell is partly crystallised if its cations' strongest Bragg peak is over half a perfect crystal's. Glassy ones have 0.15 to 0.4 of it, and some lie between.", "The hybrid's gaps of these glasses can miss those of real films by about 2 eV either way. Silica's is 9.9 eV against a measured 8.9 (Afanas'ev and Stesmans, 2000)."], "this_stack": {"electron_barrier_ev": 0.873, "hole_barrier_ev": 2.45, "r2scan_gap_at_one_k_point_ev": 0.774}, "mean_of_all_stacks": {"electron_barrier_ev": 0.94, "hole_barrier_ev": 2.383, "percent_with_a_gap": 70.0}, "partly_crystallised": false, "strongest_bragg_peak_of_the_cations": 0.14, "mean_atom_of_the_channel_faces": {"bonds_to_insulator_anions": 2.0, "bonds_to_insulator_cations": 0.188, "bonds_along_the_face": 0.0, "share_with_under_four_bonds": 0.0}, "largest_force_left_ev_angstrom": 0.474, "quench_ps": 14.1, "structure_from_learned_potential": {"lattice_angstrom": [[11.229, 0.0, 0.0], [0.0, 11.229, 0.0], [0.0, 0.0, 31.936]], "sites_fractional": [["Ge", 0.0023, 0.0383, 0.4368], ["Ge", 0.2358, 0.2197, 0.4441], ["Ge", 0.0324, 0.5072, 0.4464], ["Ge", 0.2096, 0.7494, 0.4375], ["Ge", 0.5511, 0.0035, 0.443], ["Ge", 0.7195, 0.2563, 0.433], ["Ge", 0.5212, 0.5329, 0.4379], ["Ge", 0.7557, 0.7187, 0.4435], ["Ge", 0.3804, 0.1036, 0.4017], ["Ge", 0.3683, 0.6409, 0.3984], ["Ge", 0.8701, 0.1463, 0.3912], ["Ge", 0.8828, 0.6058, 0.3972], ["Si", 0.1398, 0.3745, 0.3988], ["Si", 0.1054, 0.8845, 0.3933], ["Si", 0.6086, 0.3863, 0.39], ["Si", 0.6495, 0.8673, 0.3967], ["Si", 0.2473, 0.9961, 0.3537], ["Si", 0.2546, 0.5018, 0.3543], ["Si", 0.7554, 0.0014, 0.3521], ["Si", 0.7497, 0.4967, 0.3515], ["Ge", 0.0097, 0.2617, 0.3517], ["Ge", 0.9936, 0.7464, 0.352], ["Ge", 0.4906, 0.2433, 0.3531], ["Ge", 0.5066, 0.7567, 0.3538], ["Ge", 0.1264, 0.1236, 0.3077], ["Ge", 0.3736, 0.3764, 0.3077], ["Ge", 0.1264, 0.6236, 0.3077], ["Ge", 0.3736, 0.8764, 0.3077], ["Ge", 0.6264, 0.1236, 0.3077], ["Ge", 0.8736, 0.3764, 0.3077], ["Ge", 0.6264, 0.6236, 0.3077], ["Ge", 0.8736, 0.8764, 0.3077], ["Ge", 0.0014, 0.9986, 0.2627], ["Ge", 0.2486, 0.2514, 0.2627], ["Ge", 0.0014, 0.4986, 0.2627], ["Ge", 0.2486, 0.7514, 0.2627], ["Ge", 0.5014, 0.9986, 0.2627], ["Ge", 0.7486, 0.2514, 0.2627], ["Ge", 0.5014, 0.4986, 0.2627], ["Ge", 0.7486, 0.7514, 0.2627], ["Ge", 0.3736, 0.1236, 0.2188], ["Ge", 0.3736, 0.6236, 0.2188], ["Ge", 0.8736, 0.1236, 0.2188], ["Ge", 0.8736, 0.6236, 0.2188], ["Si", 0.1264, 0.3764, 0.2188], ["Si", 0.1264, 0.8764, 0.2188], ["Si", 0.6264, 0.3764, 0.2188], ["Si", 0.6264, 0.8764, 0.2188], ["Si", 0.2486, 0.9986, 0.1758], ["Si", 0.2486, 0.4986, 0.1758], ["Si", 0.7486, 0.9986, 0.1758], ["Si", 0.7486, 0.4986, 0.1758], ["Ge", 0.0014, 0.2514, 0.1758], ["Ge", 0.0014, 0.7514, 0.1758], ["Ge", 0.5014, 0.2514, 0.1758], ["Ge", 0.5014, 0.7514, 0.1758], ["Ge", 0.1264, 0.1236, 0.1319], ["Ge", 0.3736, 0.3764, 0.1319], ["Ge", 0.1264, 0.6236, 0.1319], ["Ge", 0.3736, 0.8764, 0.1319], ["Ge", 0.6264, 0.1236, 0.1319], ["Ge", 0.8736, 0.3764, 0.1319], ["Ge", 0.6264, 0.6236, 0.1319], ["Ge", 0.8736, 0.8764, 0.1319], ["Ge", 0.0011, 0.9999, 0.086], ["Ge", 0.2537, 0.2493, 0.087], ["Ge", 0.9984, 0.4996, 0.0852], ["Ge", 0.2458, 0.7551, 0.0848], ["Ge", 0.5057, 0.9945, 0.0837], ["Ge", 0.7483, 0.2522, 0.0854], ["Ge", 0.4993, 0.5016, 0.0881], ["Ge", 0.7466, 0.75, 0.086], ["Ge", 0.3714, 0.1185, 0.0407], ["Ge", 0.3772, 0.6276, 0.0441], ["Ge", 0.8583, 0.108, 0.0408], ["Ge", 0.8544, 0.609, 0.0407], ["Si", 0.1419, 0.3868, 0.0446], ["Si", 0.1257, 0.8815, 0.0388], ["Si", 0.6204, 0.3815, 0.044], ["Si", 0.6445, 0.8818, 0.0386], ["Si", 0.2342, 0.0246, 0.9911], ["Si", 0.2842, 0.487, 0.9983], ["Si", 0.7855, 0.9579, 0.9748], ["Si", 0.703, 0.5078, 0.9909], ["Ge", 0.0261, 0.2322, 0.0126], ["Ge", 0.9797, 0.7515, 0.0054], ["Ge", 0.4813, 0.27, 0.0009], ["Ge", 0.5223, 0.7334, 0.9994], ["N", 0.6099, 0.6152, 0.9723], ["Hf", 0.8822, 0.2282, 0.7467], ["Ga", 0.1023, 0.8791, 0.8842], ["O", 0.8643, 0.8361, 0.9759], ["Ga", 0.6353, 0.3433, 0.6935], ["O", 0.1658, 0.1814, 0.5819], ["N", 0.8025, 0.3579, 0.7002], ["N", 0.2432, 0.5536, 0.9516], ["O", 0.343, 0.2989, 0.6766], ["N", 0.7597, 0.4766, 0.5514], ["O", 0.9764, 0.8297, 0.7271], ["O", 0.5602, 0.9276, 0.4917], ["Ga", 0.3804, 0.386, 0.5206], ["O", 0.8555, 0.6271, 0.8135], ["O", 0.5482, 0.2383, 0.7309], ["O", 0.7861, 0.2553, 0.7997], ["O", 0.8884, 0.7604, 0.5715], ["O", 0.9037, 0.2099, 0.5385], ["Ga", 0.8826, 0.3722, 0.5208], ["N", 0.2473, 0.4981, 0.7419], ["Ga", 0.9953, 0.1278, 0.9315], ["N", 0.3183, 0.5417, 0.6415], ["Hf", 0.1575, 0.8945, 0.6943], ["O", 0.4094, 0.1012, 0.6078], ["O", 0.6081, 0.0674, 0.805], ["N", 0.9517, 0.4108, 0.7685], ["Ga", 0.2124, 0.4927, 0.6816], ["Ga", 0.0933, 0.496, 0.7692], ["N", 0.7483, 0.8372, 0.6575], ["Hf", 0.4407, 0.821, 0.724], ["Hf", 0.8963, 0.3855, 0.9201], ["Hf", 0.1838, 0.2135, 0.6793], ["N", 0.0496, 0.9383, 0.5532], ["N", 0.0722, 0.0485, 0.8866], ["O", 0.1664, 0.9657, 0.7568], ["O", 0.4367, 0.3846, 0.8005], ["O", 0.976, 0.8046, 0.8498], ["Ga", 0.2481, 0.6704, 0.7629], ["O", 0.7376, 0.6794, 0.8954], ["Ga", 0.8274, 0.4194, 0.8111], ["O", 0.3865, 0.7337, 0.5327], ["O", 0.9921, 0.4979, 0.588], ["N", 0.1053, 0.3725, 0.6666], ["Ga", 0.0892, 0.6364, 0.9535], ["O", 0.5589, 0.6327, 0.8335], ["Ga", 0.5444, 0.443, 0.8379], ["O", 0.5664, 0.9567, 0.7269], ["N", 0.7432, 0.4133, 0.9509], ["Ga", 0.6938, 0.1747, 0.8385], ["N", 0.7566, 0.3241, 0.4844], ["O", 0.5557, 0.699, 0.7434], ["O", 0.9665, 0.564, 0.6834], ["Ga", 0.4843, 0.8622, 0.5353], ["Ga", 0.2999, 0.7162, 0.9273], ["O", 0.5058, 0.4494, 0.7069], ["Hf", 0.8916, 0.6468, 0.8754], ["Hf", 0.3908, 0.3511, 0.7439], ["O", 0.7505, 0.8248, 0.7968], ["Hf", 0.5605, 0.6548, 0.9071], ["Ga", 0.3479, 0.4091, 0.9206], ["Hf", 0.3177, 0.1472, 0.5545], ["O", 0.2201, 0.8415, 0.4809], ["O", 0.7835, 0.9651, 0.541], ["O", 0.9148, 0.2322, 0.8866], ["Ga", 0.6067, 0.3456, 0.9217], ["O", 0.9027, 0.0114, 0.4793], ["N", 0.5702, 0.8601, 0.5875], ["O", 0.2731, 0.2798, 0.8965], ["O", 0.6198, 0.0617, 0.6441], ["N", 0.1429, 0.7688, 0.9236], ["O", 0.2646, 0.0988, 0.8169], ["Ga", 0.2677, 0.9295, 0.8038], ["N", 0.36, 0.7955, 0.7871], ["Hf", 0.5033, 0.9501, 0.921], ["Hf", 0.3363, 0.639, 0.5868], ["O", 0.5256, 0.5879, 0.5956], ["Hf", 0.0018, 0.1183, 0.5792], ["Ga", 0.9498, 0.1071, 0.8495], ["Ga", 0.8543, 0.6013, 0.5791], ["Ga", 0.9096, 0.8755, 0.5184], ["Ga", 0.1115, 0.5262, 0.5415], ["O", 0.014, 0.17, 0.7092], ["N", 0.0129, 0.4573, 0.5009], ["O", 0.8642, 0.4621, 0.864], ["Ga", 0.6765, 0.9265, 0.8336], ["O", 0.8568, 0.757, 0.4839], ["O", 0.9745, 0.5506, 0.9231], ["N", 0.6444, 0.1289, 0.4594], ["N", 0.5578, 0.8563, 0.8687], ["O", 0.5012, 0.4448, 0.4881], ["O", 0.8128, 0.6515, 0.7361], ["O", 0.9968, 0.2829, 0.9597], ["Ga", 0.9838, 0.8669, 0.6032], ["O", 0.1409, 0.0445, 0.6603], ["O", 0.2956, 0.2554, 0.4965], ["O", 0.6584, 0.1353, 0.5671], ["O", 0.0385, 0.7994, 0.6518], ["N", 0.7796, 0.0926, 0.7171], ["O", 0.2771, 0.4863, 0.5468], ["N", 0.5013, 0.4664, 0.8984], ["Ga", 0.4324, 0.4256, 0.6518], ["Ga", 0.6735, 0.4718, 0.5], ["O", 0.136, 0.6228, 0.4595], ["Ga", 0.6575, 0.4739, 0.6018], ["N", 0.5804, 0.347, 0.6336], ["O", 0.1176, 0.114, 0.9831], ["O", 0.6606, 0.9561, 0.9488], ["Ga", 0.5468, 0.2004, 0.605], ["O", 0.2538, 0.9052, 0.8601], ["O", 0.4423, 0.2791, 0.5596], ["Hf", 0.7524, 0.1226, 0.512], ["Hf", 0.675, 0.6578, 0.7846], ["Hf", 0.9491, 0.4137, 0.6431], ["N", 0.8964, 0.011, 0.6204], ["O", 0.3027, 0.0124, 0.946], ["N", 0.0944, 0.6556, 0.786], ["Ga", 0.8659, 0.4956, 0.7252], ["O", 0.4466, 0.0801, 0.8847], ["O", 0.3456, 0.9803, 0.5375], ["O", 0.262, 0.7529, 0.7125], ["O", 0.6779, 0.4748, 0.7966], ["O", 0.8638, 0.0619, 0.9544], ["O", 0.7921, 0.0436, 0.8522], ["O", 0.2343, 0.2288, 0.7412], ["O", 0.5521, 0.2212, 0.9542], ["N", 0.7628, 0.5895, 0.6305], ["O", 0.492, 0.7807, 0.6645], ["O", 0.9987, 0.1468, 0.7949], ["N", 0.4516, 0.7813, 0.9482], ["Hf", 0.8888, 0.7327, 0.6823], ["Hf", 0.7153, 0.9756, 0.5993], ["N", 0.3736, 0.3772, 0.9799], ["O", 0.1588, 0.6747, 0.5589], ["N", 0.6494, 0.606, 0.4641], ["Ga", 0.6939, 0.9679, 0.6887], ["Ga", 0.442, 0.763, 0.8375], ["Hf", 0.2154, 0.8428, 0.5429], ["Hf", 0.62, 0.7215, 0.6275], ["Hf", 0.277, 0.1101, 0.8825], ["Ga", 0.6186, 0.1026, 0.749], ["O", 0.3817, 0.6703, 0.88], ["O", 0.1171, 0.126, 0.4619], ["O", 0.9321, 0.2372, 0.6272], ["O", 0.3409, 0.9492, 0.6879], ["Ga", 0.1518, 0.1265, 0.7754], ["N", 0.295, 0.8189, 0.6044], ["Hf", 0.947, 0.7614, 0.787], ["Ga", 0.9021, 0.1131, 0.668], ["Hf", 0.413, 0.9243, 0.6299], ["O", 0.6365, 0.3015, 0.8656]]}, "structure_after_r2scan": {"lattice_angstrom": [[11.229, 0.0, 0.0], [0.0, 11.229, 0.0], [0.0, 0.0, 31.936]], "sites_fractional": [["Ge", 0.9986, 0.0384, 0.4365], ["Ge", 0.2328, 0.2201, 0.4427], ["Ge", 0.0277, 0.5083, 0.4455], ["Ge", 0.2082, 0.7486, 0.4362], ["Ge", 0.5471, 0.0043, 0.4422], ["Ge", 0.7148, 0.2576, 0.4332], ["Ge", 0.5171, 0.533, 0.437], ["Ge", 0.7489, 0.7209, 0.4426], ["Ge", 0.3775, 0.1042, 0.4015], ["Ge", 0.3669, 0.6416, 0.3979], ["Ge", 0.8668, 0.148, 0.3917], ["Ge", 0.8783, 0.6084, 0.3974], ["Si", 0.1367, 0.376, 0.3991], ["Si", 0.1035, 0.8837, 0.3933], ["Si", 0.6065, 0.3867, 0.3899], ["Si", 0.6452, 0.8695, 0.3966], ["Si", 0.246, 0.9956, 0.3532], ["Si", 0.2538, 0.5015, 0.3539], ["Si", 0.7542, 0.0013, 0.3518], ["Si", 0.7487, 0.4965, 0.3512], ["Ge", 0.009, 0.261, 0.3514], ["Ge", 0.9926, 0.7454, 0.3515], ["Ge", 0.4901, 0.2429, 0.3526], ["Ge", 0.5064, 0.7564, 0.3532], ["Ge", 0.1264, 0.1236, 0.3077], ["Ge", 0.3736, 0.3764, 0.3077], ["Ge", 0.1264, 0.6236, 0.3077], ["Ge", 0.3736, 0.8764, 0.3077], ["Ge", 0.6264, 0.1236, 0.3077], ["Ge", 0.8736, 0.3764, 0.3077], ["Ge", 0.6264, 0.6236, 0.3077], ["Ge", 0.8736, 0.8764, 0.3077], ["Ge", 0.0014, 0.9986, 0.2627], ["Ge", 0.2486, 0.2514, 0.2627], ["Ge", 0.0014, 0.4986, 0.2627], ["Ge", 0.2486, 0.7514, 0.2627], ["Ge", 0.5014, 0.9986, 0.2627], ["Ge", 0.7486, 0.2514, 0.2627], ["Ge", 0.5014, 0.4986, 0.2627], ["Ge", 0.7486, 0.7514, 0.2627], ["Ge", 0.3736, 0.1236, 0.2188], ["Ge", 0.3736, 0.6236, 0.2188], ["Ge", 0.8736, 0.1236, 0.2188], ["Ge", 0.8736, 0.6236, 0.2188], ["Si", 0.1264, 0.3764, 0.2188], ["Si", 0.1264, 0.8764, 0.2188], ["Si", 0.6264, 0.3764, 0.2188], ["Si", 0.6264, 0.8764, 0.2188], ["Si", 0.2486, 0.9986, 0.1758], ["Si", 0.2486, 0.4986, 0.1758], ["Si", 0.7486, 0.9986, 0.1758], ["Si", 0.7486, 0.4986, 0.1758], ["Ge", 0.0014, 0.2514, 0.1758], ["Ge", 0.0014, 0.7514, 0.1758], ["Ge", 0.5014, 0.2514, 0.1758], ["Ge", 0.5014, 0.7514, 0.1758], ["Ge", 0.1264, 0.1236, 0.1319], ["Ge", 0.3736, 0.3764, 0.1319], ["Ge", 0.1264, 0.6236, 0.1319], ["Ge", 0.3736, 0.8764, 0.1319], ["Ge", 0.6264, 0.1236, 0.1319], ["Ge", 0.8736, 0.3764, 0.1319], ["Ge", 0.6264, 0.6236, 0.1319], ["Ge", 0.8736, 0.8764, 0.1319], ["Ge", 0.0038, 0.9944, 0.0854], ["Ge", 0.2552, 0.2488, 0.0874], ["Ge", 0.9961, 0.5016, 0.0856], ["Ge", 0.245, 0.7551, 0.0853], ["Ge", 0.5057, 0.9955, 0.0841], ["Ge", 0.7415, 0.2557, 0.0849], ["Ge", 0.4991, 0.5013, 0.0885], ["Ge", 0.7477, 0.7471, 0.0866], ["Ge", 0.3713, 0.1172, 0.0404], ["Ge", 0.3789, 0.6308, 0.0444], ["Ge", 0.8849, 0.1344, 0.043], ["Ge", 0.8501, 0.6077, 0.0401], ["Si", 0.1499, 0.3979, 0.0463], ["Si", 0.1234, 0.8763, 0.0377], ["Si", 0.6154, 0.3816, 0.0427], ["Si", 0.6422, 0.8775, 0.0395], ["Si", 0.2311, 0.0228, 0.9932], ["Si", 0.2881, 0.4901, 0.9988], ["Si", 0.7703, 0.9403, 0.9815], ["Si", 0.6971, 0.5082, 0.9908], ["Ge", 0.0466, 0.2466, 0.0121], ["Ge", 0.9778, 0.7466, 0.0051], ["Ge", 0.4781, 0.2686, 0.0007], ["Ge", 0.5202, 0.7346, 0.9995], ["N", 0.6065, 0.6174, 0.9722], ["Hf", 0.8653, 0.2235, 0.7472], ["Ga", 0.0872, 0.8781, 0.8876], ["O", 0.868, 0.8354, 0.9732], ["Ga", 0.6266, 0.3414, 0.6939], ["O", 0.1648, 0.1743, 0.5779], ["N", 0.7954, 0.3547, 0.6985], ["N", 0.243, 0.5527, 0.9516], ["O", 0.3379, 0.2959, 0.6769], ["N", 0.7527, 0.4785, 0.5524], ["O", 0.9668, 0.8261, 0.7273], ["O", 0.5521, 0.9232, 0.4898], ["Ga", 0.3753, 0.3868, 0.5203], ["O", 0.8464, 0.6259, 0.8138], ["O", 0.5396, 0.24, 0.7326], ["O", 0.7759, 0.2569, 0.8012], ["O", 0.8815, 0.7601, 0.5711], ["O", 0.8992, 0.2138, 0.5382], ["Ga", 0.8754, 0.3758, 0.521], ["N", 0.2397, 0.5023, 0.7438], ["Ga", 0.9667, 0.1225, 0.9381], ["N", 0.3107, 0.5432, 0.6421], ["Hf", 0.1402, 0.8883, 0.6972], ["O", 0.4058, 0.1014, 0.6073], ["O", 0.5929, 0.0658, 0.8076], ["N", 0.9416, 0.4114, 0.7682], ["Ga", 0.206, 0.5033, 0.684], ["Ga", 0.0826, 0.497, 0.7699], ["N", 0.7376, 0.8431, 0.6583], ["Hf", 0.4278, 0.8251, 0.7245], ["Hf", 0.8877, 0.3841, 0.9208], ["Hf", 0.1795, 0.2188, 0.6823], ["N", 0.0442, 0.9347, 0.5519], ["N", 0.0486, 0.0448, 0.8941], ["O", 0.152, 0.9678, 0.7584], ["O", 0.4279, 0.3867, 0.8016], ["O", 0.9648, 0.804, 0.851], ["Ga", 0.2389, 0.6727, 0.766], ["O", 0.7321, 0.6713, 0.8947], ["Ga", 0.8202, 0.4206, 0.8108], ["O", 0.3833, 0.7316, 0.5333], ["O", 0.9865, 0.4956, 0.589], ["N", 0.1035, 0.3767, 0.6704], ["Ga", 0.0863, 0.6309, 0.9542], ["O", 0.5491, 0.6355, 0.8331], ["Ga", 0.5372, 0.4429, 0.8387], ["O", 0.5466, 0.9623, 0.7255], ["N", 0.7351, 0.4142, 0.9505], ["Ga", 0.6836, 0.174, 0.8393], ["N", 0.7487, 0.3259, 0.4851], ["O", 0.5428, 0.7049, 0.7442], ["O", 0.9588, 0.5622, 0.6831], ["Ga", 0.4801, 0.8616, 0.535], ["Ga", 0.2943, 0.7186, 0.9279], ["O", 0.4976, 0.4506, 0.7075], ["Hf", 0.8874, 0.6425, 0.8756], ["Hf", 0.3841, 0.3527, 0.7453], ["O", 0.7388, 0.823, 0.7971], ["Hf", 0.5549, 0.6556, 0.9069], ["Ga", 0.3405, 0.4111, 0.9211], ["Hf", 0.319, 0.1468, 0.5527], ["O", 0.2194, 0.8395, 0.48], ["O", 0.7773, 0.9693, 0.5412], ["O", 0.8847, 0.2191, 0.8938], ["Ga", 0.5982, 0.3458, 0.9217], ["O", 0.9008, 0.0133, 0.4798], ["N", 0.5624, 0.8639, 0.5882], ["O", 0.2651, 0.2792, 0.8981], ["O", 0.6228, 0.0741, 0.6445], ["N", 0.1358, 0.7637, 0.9238], ["O", 0.2467, 0.1018, 0.8195], ["Ga", 0.2529, 0.9331, 0.806], ["N", 0.3479, 0.8014, 0.7885], ["Hf", 0.5011, 0.9521, 0.922], ["Hf", 0.3286, 0.638, 0.5869], ["O", 0.5189, 0.5916, 0.5965], ["Hf", 0.0002, 0.1164, 0.5753], ["Ga", 0.9369, 0.105, 0.8533], ["Ga", 0.8487, 0.6017, 0.5802], ["Ga", 0.9009, 0.8756, 0.5182], ["Ga", 0.1048, 0.5267, 0.5413], ["O", 0.0091, 0.1742, 0.7142], ["N", 0.0057, 0.4603, 0.5005], ["O", 0.8664, 0.456, 0.8637], ["Ga", 0.6669, 0.9254, 0.8343], ["O", 0.847, 0.7581, 0.4838], ["O", 0.9697, 0.5465, 0.9239], ["N", 0.6408, 0.1287, 0.4589], ["N", 0.551, 0.8547, 0.8702], ["O", 0.4951, 0.4469, 0.4874], ["O", 0.8005, 0.649, 0.7354], ["O", 0.9891, 0.2815, 0.9611], ["Ga", 0.9798, 0.8639, 0.6021], ["O", 0.1118, 0.046, 0.6635], ["O", 0.295, 0.2543, 0.495], ["O", 0.6514, 0.1381, 0.5665], ["O", 0.0264, 0.7986, 0.6522], ["N", 0.763, 0.0864, 0.7252], ["O", 0.2708, 0.4862, 0.5466], ["N", 0.4946, 0.4685, 0.8986], ["Ga", 0.4244, 0.427, 0.6527], ["Ga", 0.6672, 0.4748, 0.5003], ["O", 0.1333, 0.6224, 0.4579], ["Ga", 0.6503, 0.4786, 0.6034], ["N", 0.5723, 0.3506, 0.6341], ["O", 0.1178, 0.1166, 0.9858], ["O", 0.6666, 0.9588, 0.9468], ["Ga", 0.5431, 0.2021, 0.6064], ["O", 0.2348, 0.9111, 0.8622], ["O", 0.4382, 0.282, 0.5593], ["Hf", 0.7465, 0.1266, 0.5117], ["Hf", 0.6644, 0.6577, 0.7842], ["Hf", 0.9485, 0.4086, 0.6441], ["N", 0.8932, 0.0087, 0.6183], ["O", 0.2953, 0.01, 0.9475], ["N", 0.0833, 0.6559, 0.7875], ["Ga", 0.8572, 0.4929, 0.7245], ["O", 0.4339, 0.0761, 0.8854], ["O", 0.3424, 0.9785, 0.5374], ["O", 0.2478, 0.7524, 0.7142], ["O", 0.6692, 0.4753, 0.7978], ["O", 0.8549, 0.0672, 0.9823], ["O", 0.7799, 0.041, 0.8532], ["O", 0.2281, 0.2313, 0.7438], ["O", 0.5472, 0.218, 0.9536], ["N", 0.7555, 0.5969, 0.6314], ["O", 0.479, 0.7844, 0.6648], ["O", 0.9863, 0.1477, 0.7993], ["N", 0.4471, 0.7851, 0.9489], ["Hf", 0.8747, 0.7297, 0.6817], ["Hf", 0.7103, 0.9805, 0.5998], ["N", 0.3721, 0.3773, 0.9801], ["O", 0.1518, 0.6751, 0.5583], ["N", 0.6438, 0.6066, 0.4632], ["Ga", 0.6859, 0.9754, 0.69], ["Ga", 0.4344, 0.7646, 0.8377], ["Hf", 0.2102, 0.8416, 0.5417], ["Hf", 0.6103, 0.7279, 0.6286], ["Hf", 0.2653, 0.1082, 0.8853], ["Ga", 0.6054, 0.1016, 0.7518], ["O", 0.3749, 0.6739, 0.8805], ["O", 0.1138, 0.1276, 0.4606], ["O", 0.9545, 0.2319, 0.6269], ["O", 0.3186, 0.9495, 0.6864], ["Ga", 0.1365, 0.1305, 0.7769], ["N", 0.2853, 0.8177, 0.6039], ["Hf", 0.9365, 0.7615, 0.7881], ["Ga", 0.9427, 0.0982, 0.6655], ["Hf", 0.3996, 0.9243, 0.6298], ["O", 0.626, 0.3016, 0.8659]]}, "definitions": "The barrier for holes is the channel's valence edge less the insulator's, and that for electrons is the insulator's conduction edge less the channel's. By our own rule, the glass's valence edge passes over one filled level for every 20 anions, which in oxides usually puts it 0.2 to 0.7 eV under the highest, and with nitrogen can put it further. Its conduction edge passes over up to as many empty levels that are spread over fewer than ten atoms.", "run_times": ["r²SCAN and HSE06 on the channel's crystal in our DFT code (8 atoms): 227 s on 16 vCPUs (AMD EPYC).", "melt, quench and vibrations of the glass with PET-MAD, 6 runs (119 atoms): 1,330 to 1,937 s each on 4 vCPUs (AMD EPYC, Intel Xeon).", "r²SCAN relaxation of the glass in our DFT code, 6 runs (119 atoms): 323 to 1,341 s each on 16 vCPUs (Intel Xeon).", "levels of the glass in our DFT code, once with HSE06 and twice with dielectric-dependent PBE0, 6 runs (119 atoms): 588 to 1,391 s each on 16 vCPUs (AMD EPYC, Intel Xeon).", "melt and quench of the insulator on the channel with PET-MAD, 10 runs (238 atoms): 553 to 1,222 s each on 16 vCPUs (AMD EPYC, Intel Xeon).", "r²SCAN relaxation of the stack in our DFT code, 10 runs (238 atoms): 267 to 1,088 s each on 16 vCPUs (AMD EPYC, Intel Xeon)."]}